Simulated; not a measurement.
{"formula": "Y2Mg3Zn2", "space_group": "C2/m", "property": "relaxed structure and formation energy", "method": {"name": "r²SCAN", "program": "dft", "known_error": "On alloys and other crystals with few anions or none in our tests, it missed measured formation enthalpies by 0.05 eV per atom and volumes by 1.5% on average. Its competing phases and elements may have used any of our builds. Put on one zero, their energies agreed within 0.13 meV per atom in nine of ten, but about one magnetic run in fifty ended in another state."}, "notes": ["A learned potential took the relaxation's first steps, and DFT finished it. No distortion of lower symmetry was looked for, except any that an order of spins or orbitals brings, so the crystal may be unstable against one.", "The hull is built from a list of measured and predicted phases of these elements, in the same method. Most of those were relaxed by a learned potential and then loosely by DFT, which in a few left the potential's cell as it was.", "In our tests the cohesive energies of 22 transition metals missed by 0.4 eV per atom on average, and a compound carries its elements' errors in proportion.", "The states at the Fermi level are averaged over about 0.1 eV.", "A label such as Mg1 counts that element's sites, in the structure's order.", "The formation energy is relative to hcp Y (ferromagnetic in r²SCAN, unlike the real metal; the moments lower that metal by about 40 meV per Y atom), hcp Mg and hcp Zn.", "Our list of phases has no other structure of this formula, so none was compared."], "values": {"formation_energy_eV_per_atom": -0.217, "energy_above_hull_meV_per_atom": 57, "cohesive_energy_eV_per_atom": 2.55, "band_gap_eV": 0.0, "states_at_fermi_level_per_eV_per_atom": 0.74, "unenhanced_sommerfeld_coefficient_mJ_per_K2_per_mol_of_atoms": 1.74, "density_g_per_cm3": 3.92, "volume_Å3_per_atom": 23.06, "magnetic_order": "none", "dimensions_of_bonding": 3, "is_polar": false, "nearest_neighbours_Å": {"Zn–Zn": 2.53, "Mg–Zn": 2.77, "Y–Zn": 3.01}, "neighbours": {"Y": "5 Zn (1 at 3.01, 2 at 3.09 and 2 at 3.15 Å), 7 Mg at 3.39 to 3.65 Å and 3 Y (1 at 3.63 and 2 at 3.71 Å)", "Mg1": "2 Zn at 2.79 Å (180° apart), 6 Mg (4 at 3.19 and 2 at 3.30 Å) and 4 Y at 3.45 Å [cuboctahedron]", "Mg2": "2 Zn at 2.77 Å (105° apart), 5 Mg (2 at 3.11, 2 at 3.19 and 1 at 3.30 Å) and 5 Y at 3.39 to 3.65 Å", "Zn": "1 Zn at 2.53 Å, 3 Mg (2 at 2.77 and 1 at 2.79 Å) and 5 Y (1 at 3.01, 2 at 3.09 and 2 at 3.15 Å)"}, "lowest_mixture_of_other_formulas": [{"formula": "YMgZn", "space_group": "P-62m", "share_of_atoms": 0.589, "formation_energy_eV_per_atom": -0.317, "structure_is_from": "the Materials Project"}, {"formula": "Y5Mg13Zn5", "space_group": "Cmcm", "share_of_atoms": 0.411, "formation_energy_eV_per_atom": -0.215, "structure_is_by_analogy": true}], "energy_above_that_mixture_meV_per_atom": 57}, "structure": {"cell": {"a": 10.522, "b": 4.404, "c": 7.069, "beta": 99.7}, "sites": [["Y", "4i", 0.3722, 0, 0.643], ["Mg", "2a", 0, 0, 0], ["Mg", "4i", 0.3156, 0, 0.1382], ["Zn", "4i", 0.0862, 0, 0.648]], "relaxed_in": "r²SCAN", "before_relaxation": {"source": "a calculated one from the Alexandria database", "space_group": "C2/m", "cell": {"a": 10.323, "b": 4.435, "c": 7.185, "beta": 98.06}, "sites": [["Y", "4i", 0.3723, 0, 0.6449], ["Mg", "2a", 0, 0, 0], ["Mg", "4i", 0.315, 0, 0.1377], ["Zn", "4i", 0.0837, 0, 0.6481]]}}, "notes_on_the_results": {"notes": ["No lower state came from starting with parallel or opposed spins."]}, "run_times": {"relaxation_and_ground_state": ["The learned potential PET-MAD, first guess at the structure, which DFT may not use (7 atoms): 12 s on 4 vCPUs (Intel Xeon).", "r²SCAN single point, 8 runs (7 atoms): from 8 s (200 k-points, light settings) to 24 s (200 k-points, spin-polarised, light settings) on 4 vCPUs (AMD EPYC), summing to 2.0 min.", "r²SCAN single point, 5 runs: from 9 s (7 atoms, 576 k-points) to 14 s (14 atoms, 120 k-points, spin-polarised, light settings) on 16 vCPUs (AMD EPYC), summing to 57 s.", "r²SCAN relaxation (7 atoms, 240 k-points, 4 steps): 9 s on 16 vCPUs (AMD EPYC).", "r²SCAN single point with band energies (7 atoms, 300 k-points, bands at 424 k-points): 13 s on 16 vCPUs (AMD EPYC).", "Together these used 30 vCPU-minutes."]}}